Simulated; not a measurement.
{"formula": "LaCuHf2N4", "space_group": "Cmcm", "property": "point defect", "of": {"defect": "interstitial H"}, "method": {"name": "r²SCAN supercell at one k-point, searched from several starting structures in PBEsol, corrected for its size, and set against HSE06's band edges", "program": "VASP 6.6.1, with our DFT code for the band edges and the permittivity, and pydefect 0.10.1 for the correction", "known_error": "Hydrogen's levels were 0.07 eV from measured ones on average in eight semiconductors; formation energies were 0.5 eV off for Schottky and Frenkel pairs, nearly all in halides, and a like calculation of neutral oxygen vacancies was 0.8 eV off."}, "notes": ["H₂ is taken as no richer than at 1000 K and 1 bar, and all else is at 0 K.", "Only its likeliest places were calculated, so a lower one may have been missed. Only the nearest neighbours are listed, so longer bonds may be left out."], "caution": "Some of these results are doubtful; see the notes after them.", "values": {"host_band_gap_eV": 1.01, "stable_charges": [1, 0], "transition_levels": [{"charges": "+1/0", "above_valence_band_eV": 1.0, "below_conduction_band_eV": 0.0, "kind": "shallow donor"}], "formation_energy_with_fermi_level_at_valence_band_top_eV": {"+1": 0.33, "0": 1.33, "-1": 2.95}, "formation_energy_with_fermi_level_in_mid_gap_eV": 0.83, "growth_for_these_energies": {"favours_the_defect": "most", "chemical_potentials_from_elements_at_0_K_eV": {"H": -0.71}, "in_equilibrium_with": ["H₂ gas at 1000 K and 1 bar"]}}, "structure": {"cell": {"a": 3.302, "b": 10.955, "c": 11.208}, "sites": [["La", "4c", 0, 0.1028, 0.25], ["Cu", "4c", 0, 0.8375, 0.25], ["Hf", "8f", 0, 0.3657, 0.0556], ["N", "4a", 0, 0, 0], ["N", "4c", 0, 0.4417, 0.25], ["N", "8f", 0, 0.2634, 0.6051]], "relaxed_in": "r²SCAN", "starting_structure": "a calculated one from the Alexandria database"}, "ground_state": {"method": "r²SCAN", "program": "our DFT code", "energy_above_hull_meV_per_atom": 38, "magnetic_order": "none"}, "notes_on_the_results": {"notes": ["Charges from +1 to −1 were calculated, in a supercell of 80 atoms whose images lie 9.9 Å apart. There, at one mean-value k-point, away from Γ, VASP relaxed twelve defect structures with PBEsol, and then, with r²SCAN, the best at each charge that the defect held. A relaxation stops, often at its first step in the second functional, once it is predicted to gain under 4 meV more in the first or 8 meV in the second, and that gain is counted. One that runs out of steps may have up to 50 meV left. The size correction (after Kumagai and Oba) uses a static permittivity of 37 to 90 by axis, from our DFT code's perturbation theory with r²SCAN. That functional gives this crystal a direct gap of only 0.50 eV, so the permittivity is a rough one, from a coarse k-mesh that avoids the points of high symmetry.", "Aligned by the mean electrostatic potential, HSE06's valence-band top lies 0.56 eV below r²SCAN's, and its conduction-band bottom level with r²SCAN's, whose gap is 0.45 eV with the supercell's settings. These values leave out spin–orbit coupling, which hardly changes the ground state's gap. Unless it is said below, a deep level stays put while those edges move, so its depth changes by that edge's shift.", "The level (+1/0) is shallow: no deeper state of its electron was found by a search that began in PBEsol, and a hydrogen-like model with a calculated band mass of 0.78 free-electron masses binds it by under 0.01 eV. No negative state was found to be stable in the gap (though the crossing (+1/−1) lies only 0.30 eV inside the conduction band).", "At a charge of +1, it has 1 N at 1.03 Å.", "At a charge of −1 it or the atoms near it can rearrange, but the best such structure that was found misses being stable by 0.61 eV where it comes nearest: it has 2 Hf at 1.88 to 1.93 Å, 4 N at 2.22 to 2.27 Å and 2 La at 2.53 Å.", "The remaining notes are on the crystal's structure and ground state.", "In r²SCAN, a gap as narrow as this crystal's is often half the real one, or less."]}, "run_times": {"this_property": ["Our DFT code, r²SCAN single point (16 atoms, 48 k-points): 12 s on 4 vCPUs (AMD EPYC).", "Our DFT code, HSE06 single point with band energies (16 atoms, 96 k-points, bands at 2 k-points): 3.9 min on 16 vCPUs (AMD EPYC).", "Our DFT code, r²SCAN single point with band energies (16 atoms, 96 k-points, bands at 4 k-points): 17 s on 4 vCPUs (AMD EPYC).", "Our DFT code, r²SCAN DFPT permittivity and Born charges with their ground state (16 atoms, 40 k-points): 3.6 min on 16 vCPUs (AMD EPYC).", "Our DFT code, r²SCAN DFPT Γ-point phonons with their ground state (16 atoms, 40 k-points): 23 min on 16 vCPUs (AMD EPYC).", "pydefect, finite-size charge corrections, 12 runs: 2 to 4 s each on 4 vCPUs (Intel Xeon), summing to 31 s.", "Its runs, timed or not, include those on the perfect crystal, and any on an element, but not those behind its hull of competing phases."]}}